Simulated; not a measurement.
{"formula": "Ba8SrAu4", "space_group": "C2/m", "property": "magnetic moments under pressure", "method": {"name": "r²SCAN, from cells of slightly less and more volume with the shape and atoms relaxed, at 0 K", "program": "dft", "known_error": "In our tests of r²SCAN on three strongly magnetic metals, the net moment's fall with pressure was within 12% of the measured one in two of them, but three times too small in YFe₂, and in 29 crystals whose d ln m/d ln V was 1 or more, another meta-GGA found no magnetic order in half, and typically differed by a factor of two in the rest."}, "notes": ["The values leave out spin–orbit coupling."], "caution": "The crystal's structure or ground state is in some doubt; see the notes after the results.", "structure": {"cell": {"a": 23.032, "b": 4.744, "c": 15.747, "beta": 130.58}, "sites": [["Ba", "4i", 0.0404, 0, 0.7423], ["Ba", "4i", 0.2953, 0, 0.9305], ["Ba", "4i", 0.334, 0, 0.659], ["Ba", "4i", 0.3678, 0, 0.4079], ["Sr", "2a", 0, 0, 0], ["Au", "4i", 0.1458, 0, 0.4636], ["Au", "4i", 0.3334, 0, 0.1706]], "relaxed_in": "r²SCAN", "starting_structure": "a calculated one from the Alexandria database"}, "values": {"log_moment_slope_with_log_volume": -3.15, "hydrostatic_bulk_modulus_GPa": 14.0}, "ground_state": {"method": "r²SCAN", "program": "dft", "energy_above_hull_meV_per_atom": 20, "magnetic_order": "ferromagnetic", "kind_of_order_is_decided_in_this_method": false}, "notes_on_the_results": {"notes": ["With 2% less and more volume (steps of 0.02 in ln V), and the shape and atoms relaxed, in the same magnetic order, the pressure changes by +0.29 and −0.27 GPa, which is a bulk modulus of 14.0 GPa. Each 1% of volume changes a by 0.34%, b by 0.35% and c by 0.42%, and the angles too.", "The integral of the spin density's size, which is 0.14 μB per atom, changes by +5.44% when squeezed and by −7.15% when stretched, so d ln m/d ln V is −3.15. The net moment changes by +0.065 and −0.070 μB per formula unit.", "The remaining notes are on the crystal's structure and ground state.", "The magnetic order is undecided, since no order with opposed spins was tried. DFT often gives a metal weak moments that the real one lacks, so this one's may not be real."]}, "run_times": {"this_property": ["r²SCAN relaxation in a fixed cell, 7 runs (13 atoms, 180 k-points, spin-polarised): from 7.0 min to 14 min (both of those: 3 steps) on 16 vCPUs (Intel Xeon), summing to 65 min."]}}